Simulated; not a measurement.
{"formula": "SrY4Te6", "space_group": "Cmcm", "property": "Bader charges", "method": {"name": "r²SCAN+rVV10, with Bader's analysis of the density", "program": "our DFT code", "known_error": "In our tests on over 100 crystals, our DFT code's and VASP's mean charges of an element differed by 0.01 e in the median, and by about 0.3 e at most, in perchlorates, where our DFT code's match a calculation with all the electrons."}, "notes": ["Sites are numbered by element in the order of the structure's list, and are given only where an element's atoms differ by 0.05 e or more.", "A Bader charge is not an oxidation state: in a salt it's usually smaller, and in an alloy it also counts how the atoms share the space.", "Our own script averages the atoms' charges, and gives any maximum of the density on a bond between two like atoms of a non-metal or metalloid to those atoms.", "Electrons between the atoms, as in an electride, count as an atom's unless the density has a maximum there.", "The values leave out spin–orbit coupling."], "structure": {"cell": {"a": 4.367, "b": 14.318, "c": 22.47}, "sites": [["Sr", "4c", 0, 0.1596, 0.25], ["Y", "8f", 0, 0.0906, 0.6267], ["Y", "8f", 0, 0.3592, 0.5376], ["Te", "4a", 0, 0, 0], ["Te", "4c", 0, 0.8287, 0.25], ["Te", "8f", 0, 0.2689, 0.0887], ["Te", "8f", 0, 0.4519, 0.6605]], "relaxed_in": "r²SCAN+rVV10", "starting_structure": "a calculated one from the Alexandria database"}, "values": {"mean_charges_e": {"Sr": 1.49, "Y": 1.74, "Te": -1.41}, "charges_of_unlike_sites_e": {"Y1": 1.79, "Y2": 1.7, "Te1": -1.56, "Te2": -1.28, "Te3": -1.48, "Te4": -1.33}, "mean_basin_volumes_Å3": {"Sr": 20.5, "Y": 16.9, "Te": 43.9}}, "ground_state": {"method": "r²SCAN+rVV10", "program": "our DFT code", "energy_above_hull_meV_per_atom": 31, "magnetic_order": "none"}, "run_times": {"this_property": ["Our DFT code, r²SCAN+rVV10 single point with Bader charges (22 atoms, 160 k-points): 41 s on 16 vCPUs (Intel Xeon)."]}}